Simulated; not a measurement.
{"formula": "Ba2IrPtIn4", "space_group": "Amm2", "property": "surface energy and work function", "of": {"face": "(0 1 0)", "termination": "Ba2IrPtIn4, with Ba2IrPtIn4 at 2.26 Å beneath it as cut"}, "method": {"name": "r²SCAN on a slab", "program": "dft", "known_error": "In our r²SCAN tests, work functions were 0.2 eV too low on average and up to 0.7 (37 faces of 16 crystals), and five elements' mean surface energies within 21% of measurement; compounds' are untested."}, "notes": ["The surface stress is rough: in our test on one face of a metal, it went from 0.8 to 1.9 N/m with the mesh and the thickness.", "The cut breaks 17.0 Ba–In (3.60 to 3.75 Å), 4.2 In–In (3.11 Å), 4.2 Ir–In (2.80 Å), 4.2 Pt–In (2.84 Å), 2.1 Ba–Ir (3.51 Å) and 2.1 Ba–Pt (3.47 Å) bonds per nm², for the two new faces together.", "The slab is bare and stoichiometric. A learned potential (PET-OMat) chose its cut and starting positions, from which r²SCAN relaxed it. A reconstruction may have been missed, and no other thickness was tried.", "The values leave out spin–orbit coupling."], "values": {"surface_energy_J_per_m2": 0.92, "work_function_eV": 3.44, "tensile_surface_stress_averaged_over_directions_N_per_m": 0.7, "outer_atoms_move_out_from_slab_middle_A": {"In": {"least": -0.05, "greatest": 0.07}, "Ir": -0.32, "Pt": -0.26, "Ba": {"least": -0.04, "greatest": 0.06}}}, "structure": {"cell": {"a": 8.089, "b": 4.524, "c": 11.644}, "sites": [["Ba", "2a", 0, 0, 0], ["Ba", "2b", 0.5, 0, 0.1018], ["Ir", "2a", 0, 0, 0.2694], ["Pt", "2b", 0.5, 0, 0.8281], ["In", "4c", 0.1901, 0, 0.7177], ["In", "4c", 0.3031, 0, 0.3839]], "relaxed_in": "r²SCAN", "starting_structure": "a calculated one from the Open Quantum Materials Database", "slab": {"atoms": 40, "thickness_A": 11.3, "surface_cell": {"a": 8.09, "b": 11.64, "gamma": 90.0}}}, "ground_state": {"method": "r²SCAN", "program": "dft", "energy_above_hull_meV_per_atom": 0, "magnetic_order": "none"}, "run_times": {"this_property": ["The learned potential PET-OMat, first guess at the structure, which DFT may not use (8 atoms): 10 s on 4 vCPUs (AMD EPYC).", "The learned potential PET-OMat, screening and relaxations of candidate slabs, 3 runs (at most 112 atoms): from 22 s (1 face) to 2.2 min (13 faces) on 16 vCPUs, summing to 3.1 min.", "r²SCAN relaxation in a fixed cell, 5 runs (cell with vacuum): from 52 s (24 atoms, 40 k-points, 7 steps) to 2.9 min (40 atoms, 20 k-points, 7 steps) on 16 vCPUs (Intel Xeon), summing to 10 min.", "r²SCAN single point, 10 runs: from 15 s (8 atoms, 1,008 k-points) to 3.6 min (48 atoms, 42 k-points, cell with vacuum) on 16 vCPUs, summing to 15 min.", "Together these used 7.7 vCPU-hours.", "These runs were for 5 cuts of its faces together."]}}